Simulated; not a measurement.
{"formula": "Tl2InGaSe4", "space_group": "I-4", "property": "effective masses", "method": {"name": "r²SCAN+rVV10 without spin–orbit coupling or phonons, as the bare bands' conductivity masses, averaged over each edge's carriers at 300 K", "program": "The DFT code and BoltzTraP2 26.3.1", "known_error": "Without spin–orbit coupling, masses in compounds of Tl, Pb, Bi, Po or At can be far off, and in our tests on two lead chalcogenides were about four times the measured ones or more."}, "notes": ["A carrier's mass is the harmonic mean over directions.", "The distance to the next band is the least at one k-point, among the states within 0.1 eV of the edge.", "Spin–orbit coupling on its heavy atoms can change the masses markedly.", "Coordinates of k are in the reciprocal axes of the conventional cell.", "The remaining notes are on the crystal's structure and ground state.", "The gap in r²SCAN+rVV10 is typically 20 to 30% too narrow, by our tests.", "With spin–orbit coupling a gap in r²SCAN+rVV10 is usually too narrow, so it needn't be nearer the real one than the gap without."], "values": {"electron_mass_mₑ": 0.58, "electron_masses_by_direction_mₑ": {"in the ab plane": 0.51, "along c": 0.8}, "electron_density_of_states_mass_mₑ": 2.2, "effective_density_of_conduction_states_at_300_K_per_cm3": 8.2e+19, "conduction_bottom_at": "near k = (0.47, 0.03, 0)", "distance_to_the_next_conduction_band_eV": 0.37, "hole_mass_mₑ": 0.77, "hole_masses_by_direction_mₑ": {"in the ab plane": 0.64, "along c": 1.4}, "hole_density_of_states_mass_mₑ": 1.2, "effective_density_of_valence_states_at_300_K_per_cm3": 3.5e+19, "valence_top_at": "near k = (0, 0, 0.67)", "distance_to_the_next_valence_band_eV": 0.5}, "structure": {"cell": {"a": 7.45, "c": 8.372}, "sites": [["Tl", "2a", 0, 0, 0], ["Tl", "2c", 0, 0.5, 0.25], ["In", "2b", 0, 0, 0.5], ["Ga", "2d", 0, 0.5, 0.75], ["Se", "8g", 0.1737, 0.2659, 0.6257]], "relaxed_in": "r²SCAN+rVV10", "starting_structure": "a calculated one from the Alexandria database"}, "ground_state": {"method": "r²SCAN+rVV10", "program": "dft", "energy_above_hull_meV_per_atom": 64, "magnetic_order": "none"}, "run_times": {"this_property": ["r²SCAN+rVV10 single point with band energies (8 atoms, 45 k-points, bands at 36 k-points): 26 s on 4 vCPUs (Intel Xeon).", "r²SCAN+rVV10 single point with band energies, 5 runs (8 atoms, 45 k-points): from 10 s (bands at 246 k-points) to 33 s (bands at 320 k-points) on 16 vCPUs, summing to 77 s.", "BoltzTraP2, band interpolation and Boltzmann transport (8 atoms, 4 bands, 759 irreducible k-points): 18 s on 4 vCPUs (AMD EPYC).", "Together these used 23 vCPU-minutes."]}}